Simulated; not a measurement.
{"formula": "Cu5AuZn6", "space_group": "Cmmm", "property": "plasma frequency and Fermi velocity", "method": {"name": "r²SCAN", "program": "The DFT code and BoltzTraP2 26.3.1", "known_error": "In our tests on 28 metals, its plasma frequencies missed the measured ones by 13% in the median and were mostly too high, most of all in the magnets Fe and FeSn, at 1.7 and 2.6 times the measured."}, "notes": ["BoltzTraP2 interpolated the bands from 11214 irreducible k-points. The sums over the Fermi surface are at 300 K, without spin–orbit coupling. The plasma frequency is Drude's, unscreened. All electrons are taken to have one mean free path λ, which isn't calculated. Correlations that make electrons heavier are left out."], "structure": {"cell": {"a": 3.884, "b": 11.685, "c": 6.887}, "sites": [["Cu", "2a", 0, 0, 0], ["Cu", "4i", 0, 0.3338, 0], ["Cu", "4j", 0, 0.3284, 0.5], ["Au", "2d", 0, 0, 0.5], ["Zn", "4l", 0, 0.5, 0.2365], ["Zn", "8n", 0, 0.1704, 0.2424]], "relaxed_in": "r²SCAN", "starting_structure": "a calculated one from the Alexandria database"}, "values": {"plasma_frequency_eV": 8.49, "rms_fermi_velocity_1e5_m_per_s": 12.2, "resistivity_times_mean_free_path_1e-16_ohm_m2": 8.58, "lowest_plasma_frequency_eV": 8.27, "highest_plasma_frequency_eV": 8.64, "resistivity_times_mean_free_path_along_best_axis_1e-16_ohm_m2": 8.25, "resistivity_times_mean_free_path_along_worst_axis_1e-16_ohm_m2": 9.24}, "ground_state": {"method": "r²SCAN", "program": "dft", "energy_above_hull_meV_per_atom": 11, "magnetic_order": "none"}, "notes_on_the_results": {"notes": ["The plasma frequency is 8.64 eV along a, 8.54 along b and 8.27 along c, with a root mean square of 8.49. On their own k-mesh, these sums have 0.24 states per eV and atom at the Fermi level.", "The resistivity times λ is 8.25 × 10⁻¹⁶ Ω m² along a, 8.31 along b and 9.24 along c, with a harmonic mean of 8.58.", "The remaining notes are on the crystal's structure and ground state.", "The crystal's relaxation began in space group C2/m with 12 atoms in the primitive cell, and ended within 0.03 Å of the higher symmetry of space group Cmmm."]}, "run_times": {"this_property": ["r²SCAN single point with band energies, 26 runs (12 atoms, 300 k-points): from 6 s (bands at 99 k-points) to 81 s (bands at 1,019 k-points) on 16 vCPUs, summing to 12 min.", "BoltzTraP2, band interpolation and Boltzmann transport, 4 runs (12 atoms, 8 bands): from 11 s (99 irreducible k-points) to 18 s (1,463 irreducible k-points) on 4 vCPUs (AMD EPYC), summing to 57 s.", "BoltzTraP2, band interpolation and Boltzmann transport, 2 runs (12 atoms, 8 bands): 1.8 min (4,170 irreducible k-points) and 9.2 min (11,214 irreducible k-points) on 32 vCPUs (AMD EPYC).", "Together these used 9.0 vCPU-hours."]}}